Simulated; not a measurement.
{"formula": "NaLiZnS2", "space_group": "P3m1", "property": "electric field gradients and quadrupole couplings", "method": {"name": "r²SCAN", "program": "dft", "known_error": "In our tests on 74 crystals, 83 quadrupole couplings of various elements lay typically 10% from the measured ones, and within 25% four times in five, though small ones can be far off."}, "notes": ["The gradients are for atoms at rest. Vzz is the tensor's principal value of largest size. A coupling is the size of eQVzz/h, for the isotope's tabulated quadrupole moment Q (Stone, IAEA, INDC(NDS)-0833, 2021). A site's number counts its element's sites in the structure's order.", "The remaining notes are on the crystal's structure and ground state.", "The gap in r²SCAN is typically 20 to 30% too narrow, by our tests."], "structure": {"cell": {"a": 3.944, "c": 6.753}, "sites": [["Na", "1a", 0, 0, 0], ["Li", "1b", "1/3", "2/3", 0.3314], ["Zn", "1c", "2/3", "1/3", 0.5883], ["S", "1b", "1/3", "2/3", 0.7103], ["S", "1c", "2/3", "1/3", 0.2469]], "relaxed_in": "r²SCAN", "starting_structure": "a calculated one from the Materials Project"}, "values": {"sites": {"Na": {"Vzz_1e21_V_per_m2": -0.144, "asymmetry": 0.0, "Vzz_axis": "along c", "isotope": "23Na", "quadrupole_coupling_size_MHz": 0.362, "highest_NQR_line_MHz": 0.181}, "Li": {"Vzz_1e21_V_per_m2": 0.14, "asymmetry": 0.0, "isotope": "7Li", "quadrupole_coupling_size_MHz": 0.135, "highest_NQR_line_MHz": 0.068}, "Zn": {"Vzz_1e21_V_per_m2": -3.08, "asymmetry": 0.0, "isotope": "67Zn", "quadrupole_coupling_size_MHz": 9.1, "highest_NQR_line_MHz": 2.73}, "S1": {"Vzz_1e21_V_per_m2": -6.07, "asymmetry": 0.0, "isotope": "33S", "quadrupole_coupling_size_MHz": 10.2, "highest_NQR_line_MHz": 5.09}, "S2": {"Vzz_1e21_V_per_m2": 8.31, "asymmetry": 0.0, "isotope": "33S", "quadrupole_coupling_size_MHz": 14.0, "highest_NQR_line_MHz": 6.98}}}, "ground_state": {"method": "r²SCAN", "program": "dft", "energy_above_hull_meV_per_atom": 0, "magnetic_order": "none"}, "run_times": {"this_property": ["r²SCAN single point with electric field gradients (5 atoms, 450 k-points): 6 s on 4 vCPUs (AMD EPYC)."]}}